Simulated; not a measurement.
{"formula": "ScAu8Zn2", "space_group": "C2/m", "property": "orbital make-up of the electronic states", "method": {"name": "r²SCAN, with Löwdin's projections of the states", "program": "our DFT code", "known_error": "In our tests on 61 crystals, our DFT code and VASP agreed within 0.05 eV on a centre and 1 point on a share nine times in ten, but another choice of orbitals often changes a share by 10 to 60% of itself, and typically moves a centre by 0.1 eV, or by 0.3 for an early metal's d and 0.7 for a metal's p."}, "notes": ["Our DFT code projects the states on free atoms' orbitals, made orthogonal by Löwdin's method, and our own script averages over energy, so counts and shares are approximate.", "A shell's centre is the mean energy of the middle 80% of its filled states, over all its element's atoms, and its marks are the means around their 10% and 90% points. Its count includes its share of the bonds, so a formally empty shell has one too.", "In our tests against measurement (in arXiv:1505.05245 and arXiv:2007.11150), r²SCAN put the d states of Zn and Cd 1.6 to 3.2 eV too high.", "Energies are from the Fermi level, and states are counted down to −12 eV, or −17 for Sc 3d and Zn 3d. A shell may have gaps between its marks, so its centre is a mean and needn't be a level. Weight in a distant band can pull a mark far out, and the centre too.", "Densities of states are of both spins, and are converged to about 5%, except beside narrow peaks and in dips. Those at the Fermi level are averaged over about 0.1 eV, so beside a steep edge they take in its tail.", "The d shell of Sc is wide enough to take in part of the neighbours' states, so its weight in the filled states and at the Fermi level can be too high.", "These states are calculated without spin–orbit coupling, which would split Au 5d."], "caution": "Some of these results are doubtful; see the notes after them.", "structure": {"cell": {"a": 14.612, "b": 4.031, "c": 6.726, "beta": 108.98}, "sites": [["Sc", "2a", 0, 0, 0], ["Au", "4i", 0.1067, 0, 0.4609], ["Au", "4i", 0.178, 0, 0.9167], ["Au", "4i", 0.3538, 0, 0.7942], ["Au", "4i", 0.4594, 0, 0.2718], ["Zn", "4i", 0.2802, 0, 0.3411]], "relaxed_in": "r²SCAN", "starting_structure": "a calculated one from the Alexandria database"}, "values": {"filled_shells": {"Sc 3d": {"electrons_per_atom": 1.9, "centre_eV": -3.08, "lower_mark_eV": -6.5, "upper_mark_eV": -0.4}, "Au 5d": {"electrons_per_atom": 9.7, "centre_eV": -4.89, "lower_mark_eV": -6.7, "upper_mark_eV": -3.1}, "Zn 3d": {"electrons_per_atom": 10.0, "centre_eV": -7.83, "lower_mark_eV": -8.1, "upper_mark_eV": -6.6}}, "states_at_the_fermi_level_per_eV_per_atom": 0.23, "mean_states_per_eV_per_atom_in_ranges_from_the_fermi_level": {"−1.5 to 0 eV": 0.28, "−0.3 to 0 eV": 0.23, "0 to 0.3 eV": 0.25, "0 to 1.5 eV": 0.4}, "shares_at_the_fermi_level_percent": {"Sc 3d": 19, "Au 5d": 16, "the rest": 65}, "states_at_the_fermi_level_per_eV_per_atom_of_its_element": {"Sc 3d": 0.48, "Au 5d": 0.049, "Zn 3d": 0.004}}, "ground_state": {"method": "r²SCAN", "program": "our DFT code", "energy_above_hull_meV_per_atom": 17, "magnetic_order": "none"}, "notes_on_the_results": {"notes": ["Within 1.5 eV of the Fermi level the density of states, per eV and atom and averaged over about 0.1 eV, is highest (0.60) at +1.25 eV. Within 1.5 eV of the Fermi level it is lowest (0.22) at −0.05 eV.", "The rest of the states lies in shells that aren't named, such as most elements' outer s, or in no orbital, as between the atoms. At the Fermi level it is so large that the named shells are a poor description. Most metals' empty p shells aren't projected on, so their neighbours' counts and shares take in part of that weight."]}, "run_times": {"this_property": ["Our DFT code, r²SCAN single point with density of states (11 atoms, 486 k-points, 3,179-point k-mesh for the density of states): 93 s on 16 vCPUs (AMD EPYC)."]}}